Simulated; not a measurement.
{"formula": "Bi2S6O21", "space_group": "P-1", "property": "point defect", "of": {"defect": "Ho on Bi's site", "site": ["Bi", "2i", 0.3326, 0.4138, 0.7196]}, "method": {"name": "r²SCAN supercell at one k-point, searched from several starting structures in PBEsol, corrected for its size, and set against HSE06's band edges, with the 4f electrons of Ho held in the core, as many as Ho³⁺ has", "program": "VASP 6.6.1, with our DFT code for the band edges and the permittivity, and pydefect 0.10.1 for the correction", "known_error": "This sort of defect wasn't checked systematically, but donors' levels deeper than 0.1 eV were 0.4 eV from measured ones on average, and anion vacancies' 0.6 eV; any level at which the 4f shell of Ho gains or loses an electron is missing, and so is any charge that needs one; formation energies were 0.5 eV off for Schottky and Frenkel pairs, nearly all in halides, and a like calculation of neutral oxygen vacancies was 0.8 eV off."}, "notes": ["The band edges are HSE06's, by our DFT code, 6.0 eV apart. Aligned by the mean electrostatic potential, HSE06's valence-band top lies 0.78 eV below r²SCAN's, and its conduction-band bottom 0.32 eV above r²SCAN's, whose gap is 4.86 eV with the supercell's settings. These values leave out spin–orbit coupling, which narrows the ground state's gap by 1.14 eV. Unless it is said below, a deep level stays put while those edges move, so its depth changes by that edge's shift.", "An electron that might trap itself beside it wasn't sought. Only the nearest neighbours are listed, so longer bonds may be left out. An element's sites are numbered in the order in which the structure lists them.", "The remaining notes are on the crystal's structure and ground state.", "With spin–orbit coupling a gap in r²SCAN is usually too narrow, so it needn't be nearer the real one than the gap without."], "caution": "Some of these results are doubtful; see the notes after them.", "structure": {"cell": {"a": 6.623, "b": 10.239, "c": 11.66, "alpha": 90.78, "beta": 96.42, "gamma": 94.46}, "sites": [["Bi", "2i", 0.0821, 0.0927, 0.2639], ["Bi", "2i", 0.3326, 0.4138, 0.7196], ["S", "2i", 0.0812, 0.8112, 0.4512], ["S", "2i", 0.1413, 0.445, 0.2375], ["S", "2i", 0.172, 0.1672, 0.9297], ["S", "2i", 0.2023, 0.6686, 0.9063], ["S", "2i", 0.4268, 0.0694, 0.7733], ["S", "2i", 0.4586, 0.7022, 0.5398], ["O", "2i", 0.0028, 0.9106, 0.1304], ["O", "2i", 0.0054, 0.5087, 0.6904], ["O", "2i", 0.0236, 0.422, 0.1108], ["O", "2i", 0.0314, 0.8035, 0.569], ["O", "2i", 0.0747, 0.2476, 0.6344], ["O", "2i", 0.16, 0.9409, 0.42], ["O", "2i", 0.1761, 0.7761, 0.8259], ["O", "2i", 0.1834, 0.1666, 0.0529], ["O", "2i", 0.206, 0.2969, 0.8826], ["O", "2i", 0.2148, 0.3203, 0.2734], ["O", "2i", 0.2256, 0.703, 0.0254], ["O", "2i", 0.2433, 0.0081, 0.707], ["O", "2i", 0.2609, 0.7162, 0.442], ["O", "2i", 0.306, 0.5423, 0.2217], ["O", "2i", 0.3455, 0.5789, 0.8708], ["O", "2i", 0.3702, 0.0881, 0.9049], ["O", "2i", 0.3736, 0.6258, 0.6294], ["O", "2i", 0.4087, 0.0141, 0.2096], ["O", "2i", 0.4178, 0.3733, 0.5282], ["O", "2i", 0.4577, 0.1683, 0.426], ["O", "2i", 0.4846, 0.1992, 0.7338]], "relaxed_in": "r²SCAN", "starting_structure": "a calculated one from the Materials Project"}, "values": {"stable_charges": null, "transition_levels": null, "formation_energy_with_fermi_level_at_valence_band_top_eV": null, "formation_energy_with_fermi_level_in_mid_gap_eV": null}, "ground_state": {"method": "r²SCAN", "program": "our DFT code", "energy_above_hull_meV_per_atom": 0, "magnetic_order": "none"}, "notes_on_the_results": {"notes": ["Charges from +2 to −2 were calculated, in a supercell of 116 atoms whose images lie 11.8 Å apart. There, at one mean-value k-point, away from Γ, VASP relaxed 109 defect structures with PBEsol, and then, with r²SCAN, the best at each charge that the defect held. A relaxation stops, often at its first step in the second functional, once it is predicted to gain under 4 meV more in the first or 8 meV in the second, and that gain is counted. One that runs out of steps may have up to 50 meV left. The size correction (after Kumagai and Oba) uses a static permittivity of 9.9 to 17.2 by axis. Each of two sites of Bi had its own search through the charges. The numbers here are for the site Bi2, on which the defect costs least in PBEsol at a charge of 0.", "The defect's levels aren't settled, since at a charge of +1 the whole cell rearranged. Started from the same rearrangement, the perfect supercell gains nothing that matters in PBEsol, so the rearrangement is the defect's own, and reaches too far for this cell.", "The study goes on without counting those runs of the defect, so none of the numbers below is settled. As the Fermi level rises through the gap, the defect's charge goes from +1 to 0. (+1/0) lies 1.35 eV above the valence-band top and 4.60 eV below the conduction-band bottom: its hole traps itself on a pair of O that were 2.44 Å apart. That comes from the closed shell's own orbital, counted from the band edge, which avoids the self-interaction that spreads such a carrier. This level moves with that edge, so HSE06's shift is no part of its depth. This study doesn't try the perfect crystal, which may trap a hole as deeply by itself.", "At a charge of 0, it has 8 O at 2.31 to 2.38 Å, where Bi had 8 O at 2.40 to 2.49 Å. At a charge of +1 the defect has the trapped hole. It is shared by two O, which close from 2.44 to 2.28 Å and hold 54% and 34% of its orbital.", "Formation energy, not settled: −0.58 eV with the Fermi level in mid-gap (−1.93 eV at the valence-band top and −0.58 eV at the conduction-band bottom), under the conditions of growth that favour the defect most, with chemical potentials, counted from the elements at 0 K, of −11.52 eV for Ho and −4.67 eV for Bi, in equilibrium with solid SO₃ from the Materials Project and solid Ho₂(SO₄)₃ from the Materials Project. Where the energy is below zero, the defect would form until it had moved the Fermi level.", "At a charge of +1 the defect can capture an electron from the conduction-band bottom, which frees 4.60 eV. Its luminescence isn't settled, since its levels aren't, so these numbers are only for information. The atoms then move, by 5.9 amu^½ Å in mass-weighted distance, and give 1.57 eV to phonons, so the emission peaks at 3.03 eV. Of that relaxation, 0.44 eV is the correction for the cell's size, mostly for the ions' polarisation beyond it. The motion and its forces are only those within the cell. By the forces that set off that motion, the phonons' mean energy is 79 meV, and so the Huang–Rhys factor is 20. That makes the band 0.83 eV wide at half its height in the cold, and 0.87 eV at 300 K. The two states' parabolas cross 1.5 eV up, which is the classical barrier to capture without light. Any error in HSE06's gap passes into these energies.", "At a charge of +1 and 0 at least one starting structure didn't settle, or rearranged the whole cell, and is left out. The 4f electrons of Ho are held in the core, so any band edge, level or trapping that they would bring is left out.", "The levels on the other site are only for information, and are from r²SCAN's energies, counted from HSE06's valence-band top. On Bi1 it costs 0.16 eV more in mid-gap, and has (+1/0) at 1.17 eV; (0/−2) at 3.67 eV.", "The remaining notes are on the crystal's structure and ground state.", "The ground state's band edges weren't searched for again with spin–orbit coupling, so its gap with that may be too wide.", "Without spin–orbit coupling, a wide gap in r²SCAN of an oxide of Bi is typically within about 10% of the measured edge of absorption."]}, "run_times": {"this_property": ["Our DFT code, r²SCAN single point, 2 runs (58 atoms): 15 s (16 k-points) and 37 s (60 k-points) on 16 vCPUs (AMD EPYC).", "Our DFT code, HSE06 single point with band energies (58 atoms, 8 k-points, bands at 4 k-points): 5.1 min on 32 vCPUs (AMD EPYC).", "Our DFT code, r²SCAN single point with band energies (58 atoms, 30 k-points, bands at 4 k-points): 27 s on 16 vCPUs (AMD EPYC).", "Our DFT code, r²SCAN DFPT Γ-point phonons, permittivity and Born charges with their ground state (58 atoms, 16 k-points, further k-points of its own for the field's response): 5.3 min on 16 vCPUs (AMD EPYC).", "pydefect, finite-size charge corrections, 114 runs: 2 to 13 s each on 4 vCPUs, summing to 5.0 min.", "Its runs, timed or not, include those on the perfect crystal, and any on an element, but not those behind its hull of competing phases."]}}